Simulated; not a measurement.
{"material": "amorphous SiO₂/largely crystalline HfO₂ with an oxide layer of 50% Li and 50% P", "family": "dipole layers between amorphous silica and largely crystalline hafnia", "design": {"dopant": "Li", "codopant": "P", "share": 50}, "added_cations_1e14_per_cm2": {"Li": 3.63, "P": 3.63}, "method": "Learned potentials made this structure. NEP89 quenched the two films, and PET-MAD relaxed them, and then, with every mass set to 25 u, melted the middle of the stack at 5000 K, held it at 3200 K for 4.5 ps, cooled it to 1400 K in 9 ps and then to 100 K, and relaxed it. r²SCAN at 500 eV (PAW, Γ point, dipole correction) then relaxed it for up to 12 steps, towards 0.12 eV/Å. Atoms tagged 0 stayed where the potentials put them, and those tagged 2 moved as one body. The undoped stacks' and crystalline oxides' values were calculated beforehand in the DFT code, with the same PAW files. A threshold shift is the vacuum step of a blank, which is the same stack with a layer of HfO₂, less this stack's. In trials with P alone, no chain of bonds joined the silica to the hafnia in 3 of 16 cells. The shift of such a cell is that of two separate faces with the oxide between them, and not of a bonded gate stack.", "check_against_measurements": "This method missed its check: for six elements, differences between mean shifts were 0.32 V off, where 0.25 was allowed and predicting no change gives 0.44. That supports a large change's direction, and not its size. The other quantities are unchecked. No measured shift was compared for Li. No measured shift was compared for P.", "limits": "There is no silicon channel, gate metal or fixed charge, and the layer was put at the interface by hand. The potentials have no explicit long-range electrostatics. PET-MAD's energies favour large dipoles more than r²SCAN's do, so it probably exaggerates differences between layers. The slab's free faces can set its gap. The melt's height is fixed by an assumed volume for each oxide, which the added thickness mostly repeats.", "note": "This is one small glass. Its step scatters from glass to glass by 0.6 to 1.2 V, depending on the layer, so only the mean of many is a prediction. A state's shares are as the DFT code divides it among the atoms, and another division would give other shares.", "zero_of_the_shifts": "The blank only adds HfO₂ to HfO₂, which should shift nothing, yet its vacuum step lies 0.26 ± 0.05 V from that of the stack with no layer, for an unknown cause. So the zero of these shifts is unsure by about that much, and those from the blank were mostly more negative than the measured ones.", "threshold_shift_of_all_cells_V": {"mean": -0.717, "standard_error": 0.1, "cells": 127, "mean_from_the_stack_with_no_layer": -0.445}, "r2SCAN": {"vacuum_step_hafnia_less_silica_eV": -0.122, "slab_gap_eV": 4.238, "highest_filled_state_shares": {"O": 0.96, "Si": 0.0, "Hf": 0.04, "Li": 0.0, "P": 0.0}, "lowest_empty_state_shares": {"O": 0.58, "Si": 0.17, "Hf": 0.23, "Li": 0.01, "P": 0.01}, "threshold_shift_V": -1.523, "largest_force_left_eV_per_angstrom": 0.09, "dopants": {"Li": {"effective_coordination_number": 3.48, "oxygen_bond_angstrom": 1.962, "share_of_its_oxygens_on_Si": 0.4, "share_of_its_oxygens_on_Hf": 0.53}, "P": {"effective_coordination_number": 3.93, "oxygen_bond_angstrom": 1.539, "share_of_its_oxygens_on_Si": 0.31, "share_of_its_oxygens_on_Hf": 0.5}}, "Si_O_Si_bridges": 43, "oxygens_on_one_Si": 10, "O_O_bonds": 0}, "structure_from_the_learned_potentials": {"cell_angstrom": [10.5, 10.5, 29.0], "elements": "O Si Si O O Si Si O O Si O O Si O O O O O Si O O O O O O O O O Si O O Si O O O Si Si O O O Si O O O Si O O Si O O Si Si Si O Si O O O O Si O O Si Si Si O Si Si O O O O O O Hf O Hf Hf O O O O Hf Hf O Hf O O O O O O Hf Hf O O Hf Hf O O Hf O O Hf Hf O O O O Hf Hf O O Hf O O Hf O O O O O Hf O O Hf O Hf O Hf O O O O Hf O O O Hf O O O O Hf O O Li Li O P P Li O P O Li O O O O O P O O", "tags": "01110100000101101000111101010101000000001111011110100011100101011101100111221122212122111222121122112212222111121121112212121211122222121122112111111111111111111111", "positions_angstrom": [[0.079, 10.281, 7.772], [10.085, 3.09, 13.594], [7.005, 5.415, 10.503], [1.327, 3.591, 9.961], [1.404, 2.57, 7.568], [6.816, 3.321, 9.197], [5.028, 10.358, 7.136], [2.867, 2.865, 5.458], [10.083, 4.404, 7.791], [9.795, 4.608, 6.18], [2.537, 8.238, 8.54], [5.838, 4.65, 9.475], [1.362, 2.436, 5.946], [8.429, 8.636, 12.139], [4.637, 0.692, 11.304], [9.0, 10.304, 5.612], [7.468, 6.983, 10.222], [5.268, 10.115, 8.715], [1.043, 3.939, 8.368], [8.203, 4.44, 5.829], [8.745, 9.147, 9.423], [5.625, 6.837, 17.708], [1.71, 1.177, 11.128], [0.819, 9.314, 10.163], [4.459, 1.349, 6.832], [9.075, 9.676, 14.684], [0.972, 0.906, 5.556], [5.274, 7.999, 15.716], [0.024, 10.211, 6.134], [2.478, 5.784, 12.357], [4.045, 9.175, 6.603], [4.527, 1.919, 12.359], [6.815, 3.069, 7.612], [0.403, 8.743, 5.613], [2.076, 5.134, 7.973], [9.358, 0.05, 8.824], [3.682, 5.298, 8.195], [0.218, 3.483, 5.419], [10.279, 6.094, 5.73], [7.656, 1.917, 5.493], [3.381, 7.032, 13.047], [2.534, 8.374, 16.372], [6.32, 5.276, 11.903], [10.27, 10.406, 12.413], [0.621, 7.326, 6.353], [3.596, 5.575, 9.846], [4.496, 6.371, 13.942], [5.728, 0.354, 10.108], [6.608, 9.651, 10.723], [2.228, 7.192, 6.142], [8.888, 9.883, 13.113], [4.264, 2.882, 6.304], [7.805, 0.562, 6.358], [8.265, 0.832, 7.903], [0.457, 0.17, 10.984], [6.386, 1.852, 9.811], [8.027, 4.153, 9.987], [6.435, 10.212, 6.353], [4.238, 3.925, 7.561], [2.684, 6.46, 10.871], [4.31, 6.599, 7.441], [1.239, 6.811, 10.259], [3.308, 7.849, 7.151], [1.792, 2.795, 11.314], [1.079, 8.024, 9.19], [9.857, 0.955, 10.048], [7.058, 3.302, 6.041], [7.793, 8.547, 10.624], [3.648, 7.645, 11.517], [5.545, 3.432, 5.424], [0.199, 7.421, 7.937], [0.808, 3.217, 12.524], [6.715, 1.936, 18.738], [8.73, 3.77, 17.453], [4.253, 3.7, 22.055], [0.371, 3.703, 23.529], [3.404, 8.908, 19.345], [10.19, 0.439, 16.016], [5.668, 5.455, 21.572], [3.138, 5.45, 21.767], [2.813, 0.199, 23.578], [4.651, 3.796, 20.033], [6.916, 1.949, 23.155], [2.575, 4.007, 17.422], [8.39, 5.45, 21.767], [6.917, 8.948, 23.156], [4.485, 4.617, 17.694], [4.264, 0.21, 19.964], [7.164, 8.832, 17.248], [8.062, 7.198, 23.579], [5.622, 3.703, 23.527], [5.666, 1.953, 21.57], [1.096, 1.617, 19.548], [1.668, 8.948, 23.157], [9.773, 4.464, 14.383], [0.275, 1.685, 17.759], [1.667, 5.449, 23.158], [4.254, 7.2, 22.056], [1.717, 7.824, 18.807], [2.788, 2.46, 18.798], [1.667, 1.949, 23.155], [0.371, 0.203, 23.529], [8.458, 0.944, 16.862], [9.504, 3.7, 22.055], [9.503, 7.202, 22.056], [0.371, 7.204, 23.531], [0.416, 1.954, 21.572], [9.655, 0.392, 19.814], [6.795, 5.494, 15.432], [9.371, 5.299, 18.988], [5.484, 5.55, 19.374], [3.14, 8.949, 21.767], [2.688, 5.754, 16.294], [8.591, 4.93, 15.892], [8.063, 0.199, 23.578], [1.736, 10.263, 19.507], [1.164, 6.872, 17.054], [9.685, 3.445, 19.847], [2.812, 7.197, 23.58], [3.139, 1.952, 21.766], [7.406, 5.375, 19.166], [8.389, 8.95, 21.767], [4.839, 5.912, 15.918], [2.813, 3.699, 23.581], [9.65, 7.208, 19.804], [9.503, 0.201, 22.054], [4.709, 3.916, 14.898], [4.895, 1.976, 19.328], [8.66, 2.812, 12.68], [4.252, 0.201, 22.054], [5.621, 0.204, 23.528], [0.418, 5.454, 21.573], [8.389, 1.951, 21.765], [5.62, 7.203, 23.531], [8.677, 1.984, 18.502], [0.418, 8.953, 21.571], [10.272, 9.204, 17.364], [7.272, 2.39, 14.724], [6.918, 5.449, 23.157], [5.668, 8.953, 21.572], [4.287, 7.184, 19.945], [0.987, 5.026, 18.138], [8.063, 3.699, 23.58], [0.025, 8.994, 19.303], [4.878, 1.773, 16.338], [7.673, 0.556, 12.942], [8.763, 8.421, 16.38], [6.027, 5.139, 13.628], [0.62, 7.585, 15.156], [7.435, 2.062, 13.284], [4.131, 2.551, 15.279], [6.718, 1.284, 16.227], [6.111, 2.465, 12.495], [1.769, 8.625, 15.072], [10.267, 1.899, 14.645], [4.673, 4.6, 11.136], [3.446, 3.0, 11.683], [2.604, 8.27, 13.794], [2.675, 2.805, 15.784], [4.738, 9.166, 17.901], [4.052, 1.683, 13.911], [5.779, 8.314, 17.125], [1.334, 10.068, 14.99], [9.523, 6.315, 17.018]]}, "structure_after_r2SCAN": {"cell_angstrom": [10.5, 10.5, 29.0], "elements": "O Si Si O O Si Si O O Si O O Si O O O O O Si O O O O O O O O O Si O O Si O O O Si Si O O O Si O O O Si O O Si O O Si Si Si O Si O O O O Si O O Si Si Si O Si Si O O O O O O Hf O Hf Hf O O O O Hf Hf O Hf O O O O O O Hf Hf O O Hf Hf O O Hf O O Hf Hf O O O O Hf Hf O O Hf O O Hf O O O O O Hf O O Hf O Hf O Hf O O O O Hf O O O Hf O O O O Hf O O Li Li O P P Li O P O Li O O O O O P O O", "tags": "01110100000101101000111101010101000000001111011110100011100101011101100111221122212122111222121122112212222111121121112212121211122222121122112111111111111111111111", "positions_angstrom": [[0.079, 10.281, 7.772], [10.108, 2.979, 13.488], [7.146, 5.336, 10.48], [1.38, 3.566, 9.941], [1.404, 2.57, 7.568], [6.869, 3.256, 9.205], [5.028, 10.358, 7.136], [2.867, 2.865, 5.458], [10.083, 4.404, 7.791], [9.795, 4.608, 6.18], [2.537, 8.238, 8.54], [5.902, 4.572, 9.541], [1.362, 2.436, 5.946], [8.499, 8.552, 12.041], [4.671, 0.606, 11.282], [9.0, 10.304, 5.612], [7.546, 6.908, 10.126], [5.268, 10.115, 8.715], [1.043, 3.939, 8.368], [8.203, 4.44, 5.829], [8.75, 9.132, 9.366], [5.734, 6.715, 17.453], [1.771, 1.12, 11.036], [0.809, 9.274, 10.148], [4.459, 1.349, 6.832], [9.161, 9.505, 14.568], [0.972, 0.906, 5.556], [5.249, 7.839, 15.462], [0.024, 10.211, 6.134], [2.447, 5.763, 12.32], [4.045, 9.175, 6.603], [4.563, 1.81, 12.354], [6.815, 3.069, 7.612], [0.403, 8.743, 5.613], [2.076, 5.134, 7.973], [9.358, 0.05, 8.824], [3.682, 5.298, 8.195], [0.218, 3.483, 5.419], [10.279, 6.094, 5.73], [7.656, 1.917, 5.493], [3.483, 6.934, 12.959], [2.578, 8.346, 16.269], [6.562, 5.208, 11.916], [10.291, 10.385, 12.356], [0.621, 7.326, 6.353], [3.618, 5.49, 9.836], [4.585, 6.115, 13.719], [5.772, 0.293, 10.106], [6.625, 9.553, 10.68], [2.228, 7.192, 6.142], [8.931, 9.784, 13.031], [4.264, 2.882, 6.304], [7.805, 0.562, 6.358], [8.265, 0.832, 7.903], [0.488, 0.148, 10.946], [6.454, 1.781, 9.811], [8.131, 4.076, 9.911], [6.435, 10.212, 6.353], [4.238, 3.925, 7.561], [2.689, 6.394, 10.833], [4.31, 6.599, 7.441], [1.253, 6.765, 10.22], [3.308, 7.849, 7.151], [1.855, 2.731, 11.27], [1.085, 7.997, 9.186], [9.878, 0.95, 10.035], [7.058, 3.302, 6.041], [7.828, 8.47, 10.556], [3.727, 7.536, 11.42], [5.545, 3.432, 5.424], [0.199, 7.421, 7.937], [0.841, 3.124, 12.446], [6.782, 1.762, 18.368], [8.846, 3.582, 17.225], [4.37, 3.522, 21.755], [0.488, 3.525, 23.23], [3.489, 8.758, 19.069], [10.298, 0.299, 15.866], [5.785, 5.277, 21.272], [3.255, 5.272, 21.467], [2.929, 0.021, 23.278], [4.816, 3.572, 19.717], [7.033, 1.771, 22.856], [2.551, 3.971, 17.202], [8.507, 5.272, 21.468], [7.034, 8.771, 22.856], [4.478, 4.525, 17.462], [4.338, 0.092, 19.634], [7.205, 8.725, 16.86], [8.179, 7.021, 23.279], [5.738, 3.525, 23.227], [5.782, 1.775, 21.27], [1.194, 1.464, 19.291], [1.784, 8.77, 22.857], [9.806, 4.366, 14.233], [0.367, 1.521, 17.502], [1.784, 5.271, 22.858], [4.371, 7.022, 21.757], [1.788, 7.651, 18.608], [2.794, 2.416, 18.543], [1.784, 1.771, 22.856], [0.488, 0.025, 23.229], [8.557, 0.727, 16.685], [9.621, 3.522, 21.756], [9.62, 7.024, 21.756], [0.487, 7.027, 23.232], [0.533, 1.776, 21.272], [9.747, 0.223, 19.539], [6.801, 5.308, 15.266], [9.451, 5.145, 18.767], [5.566, 5.382, 19.115], [3.256, 8.771, 21.468], [2.698, 5.681, 16.058], [8.604, 4.781, 15.726], [8.179, 0.021, 23.278], [1.829, 10.118, 19.224], [1.149, 6.825, 16.818], [9.801, 3.274, 19.584], [2.929, 7.019, 23.28], [3.256, 1.774, 21.466], [7.475, 5.182, 18.843], [8.506, 8.773, 21.467], [4.878, 5.773, 15.726], [2.93, 3.521, 23.281], [9.717, 7.05, 19.54], [9.62, 0.023, 21.754], [4.753, 3.707, 14.784], [4.902, 1.814, 18.82], [8.68, 2.68, 12.585], [4.369, 0.023, 21.755], [5.737, 0.026, 23.228], [0.535, 5.277, 21.273], [8.506, 1.773, 21.466], [5.737, 7.025, 23.231], [8.749, 1.814, 18.297], [0.534, 8.775, 21.272], [10.398, 8.954, 17.12], [7.329, 2.302, 14.675], [7.034, 5.271, 22.857], [5.784, 8.775, 21.273], [4.372, 7.023, 19.647], [0.977, 4.964, 17.897], [8.18, 3.521, 23.28], [0.127, 8.827, 19.082], [4.828, 1.67, 16.383], [7.687, 0.439, 12.908], [8.823, 8.273, 16.112], [6.108, 4.802, 13.556], [0.795, 7.527, 14.871], [7.476, 1.947, 13.241], [4.13, 2.39, 15.221], [6.771, 1.162, 16.264], [6.138, 2.373, 12.476], [1.92, 8.585, 14.913], [10.285, 1.776, 14.512], [4.807, 4.627, 11.202], [3.491, 2.914, 11.702], [2.879, 8.236, 13.728], [2.665, 2.662, 15.625], [4.839, 9.042, 17.637], [4.133, 1.46, 13.901], [5.834, 8.174, 16.837], [1.478, 10.02, 14.78], [9.539, 6.208, 16.765]]}, "run_times": ["melt and quench of 2 cells with the learned potential PET-MAD, 64 runs (164 atoms): 2,331 to 5,961 s each on 4 vCPUs (AMD EPYC, Intel Xeon).", "r²SCAN relaxation, 128 runs (164 atoms): 110 to 1,378 s each on 16 vCPUs (AMD EPYC, Intel Xeon).", "HSE06 single point, 4 runs (164 atoms): 411 to 694 s each on 16 vCPUs (AMD EPYC, Intel Xeon)."]}